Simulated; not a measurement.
{"formula": "Sc2MgZr", "space_group": "P4/mmm", "property": "surface energy and work function", "of": {"face": "(1 0 0)", "termination": "half a plane of MgZr, with 2 Sc at 1.64 Å beneath it as cut"}, "method": {"name": "r²SCAN on a slab", "program": "dft", "known_error": "In our r²SCAN tests, work functions were 0.2 eV too low on average and up to 0.7 (37 faces of 16 crystals), and five elements' mean surface energies within 21% of measurement; compounds' are untested."}, "notes": ["The surface stress is rough: in our test on one face of a metal, it went from 0.8 to 1.9 N/m with the mesh and the thickness.", "The cut leaves half of one plane on each side, and a face that ends in a whole plane can have very different values.", "The slab is bare and stoichiometric. A learned potential (PET-OMat) chose its cut and starting positions, from which r²SCAN relaxed it. A reconstruction may have been missed, and no other thickness was tried."], "values": {"surface_energy_J_per_m2": 1.42, "work_function_eV": 3.4, "tensile_surface_stress_averaged_over_directions_N_per_m": 1.1, "outer_atoms_move_out_from_slab_middle_A": {"Mg": -0.04, "Zr": -0.22}}, "structure": {"cell": {"a": 3.281, "c": 8.844}, "sites": [["Sc", "2g", 0, 0, 0.2538], ["Mg", "1c", 0.5, 0.5, 0], ["Zr", "1d", 0.5, 0.5, 0.5]], "relaxed_in": "r²SCAN", "starting_structure": "a calculated one from the Open Quantum Materials Database", "slab": {"atoms": 40, "thickness_A": 16.4, "surface_cell": {"a": 3.28, "b": 17.69, "gamma": 90.0}}}, "ground_state": {"method": "r²SCAN", "program": "dft", "energy_above_hull_meV_per_atom": 0, "magnetic_order": "none"}, "notes_on_the_results": {"notes": ["The cut breaks 13.8 Sc–Mg (3.23 Å), 13.8 Sc–Zr (3.18 Å), 6.9 Sc–Sc (3.28 Å), 3.4 Mg–Mg (3.28 Å) and 3.4 Zr–Zr (3.28 Å) bonds per nm², for the two new faces together.", "Another cut of this face gives 1.39 J/m², as the mean of its two sides."]}, "run_times": {"this_property": ["The learned potential PET-OMat, first guess at the structure, which DFT may not use (4 atoms): 10 s on 4 vCPUs (AMD EPYC).", "The learned potential PET-OMat, screening and relaxations of candidate slabs, 3 runs (at most 112 atoms): from 35 s (1 face) to 3.1 min (14 faces) on 16 vCPUs (AMD EPYC), summing to 4.2 min.", "r²SCAN relaxation in a fixed cell (8 atoms, 121 k-points, cell with vacuum, 4 steps): 25 s on 4 vCPUs (Intel Xeon).", "r²SCAN relaxation in a fixed cell, 4 runs (cell with vacuum): from 82 s (20 atoms, 44 k-points, 6 steps) to 1.8 min (40 atoms, 22 k-points, 7 steps) on 16 vCPUs (Intel Xeon), summing to 6.4 min.", "r²SCAN single point, 5 runs: from 14 s (4 atoms, 2,312 k-points) to 39 s (8 atoms, 1,122 k-points) on 4 vCPUs (Intel Xeon), summing to 2.4 min.", "r²SCAN single point, 5 runs: from 22 s (20 atoms, 119 k-points, cell with vacuum) to 1.7 min (40 atoms, 51 k-points, cell with vacuum) on 16 vCPUs, summing to 4.8 min.", "Together these used 4.3 vCPU-hours.", "These runs were for 5 cuts of its faces together."]}}